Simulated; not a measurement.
{"formula": "K2CuIn3Se6", "space_group": "C2/c", "property": "the band gap in LAK, TASK, mTASK or HLE17, semilocal stand-ins for a hybrid", "method": {"name": "a meta-GGA made for gaps, starting from the crystal as relaxed in r²SCAN+rVV10", "program": "VASP 6.6.1", "settings": {"functional": "mTASK"}, "in_general": "Each meta-GGA is self-consistent on the ground state's structure and magnetic order, without spin–orbit coupling. Against measured gaps, our mean signed errors for s–p semiconductors and for insulators over 4.5 eV were: TASK +0.1 and −0.5 eV, mTASK +0.4 and +0.5, LAK −0.2 and −2.4, HLE17 −0.3 and −1.7, and r²SCAN −0.6 and −2.5. All were low for oxides with empty d shells, and TASK averaged −0.7 in oxides and fluorides. VASP gives the levels, and our own scripts find the band edges. Any check in GPAW calls Libxc through a wrapper of our own for LAK and HLE17, and makes some of its PAW files afresh."}, "values": {"band_gap_in_mTASK_in_eV": null, "excess_of_the_least_direct_gap_over_the_band_gap_in_mTASK_in_eV": null}, "structure": {"cell": {"a": 11.464, "b": 11.473, "c": 21.231, "beta": 97.87}, "sites": [["K", "8f", 0.0696, 0.1747, 0.0838], ["K", "8f", 0.1538, 0.451, 0.4162], ["Cu", "8f", 0.25, 0.1869, 0.75], ["In", "4e", 0, 0.0613, 0.25], ["In", "4e", 0, 0.5647, 0.25], ["In", "8f", 0.0346, 0.1869, 0.8859], ["In", "8f", 0.2154, 0.437, 0.6138], ["Se", "8f", 0.061, 0.3217, 0.5381], ["Se", "8f", 0.1037, 0.4218, 0.1794], ["Se", "8f", 0.1247, 0.0595, 0.68], ["Se", "8f", 0.1395, 0.2042, 0.3206], ["Se", "8f", 0.1602, 0.3145, 0.82], ["Se", "8f", 0.1686, 0.0521, 0.962]], "relaxed_in": "r²SCAN+rVV10", "starting_structure": "a measured one from the Crystallography Open Database"}, "notes_on_the_results": {"notes": ["Band gap in mTASK, by VASP, on the structure that r²SCAN+rVV10 gave: not settled, since the electrons did not reach self-consistency. VASP's last run ended with a residual of 0.0574 in the density, where under 0.02 is needed."]}, "run_times": {"this_calculation": ["VASP, mTASK ground state and band-edge search, with its SCF unconverged, 2 runs (48 atoms, 9 k-points): 5.1 to 7.1 h each on 16 vCPUs (AMD EPYC)."]}}